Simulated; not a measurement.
{"formula": "LiTlSiF6", "space_group": "P312", "property": "relaxed structure and formation energy", "method": {"name": "r²SCAN", "program": "our DFT code", "known_error": "On oxides and halides in our tests, it missed measured formation enthalpies by 0.07 eV per atom and volumes by 1% on average. Its competing phases and elements may have used any of our builds. Put on one zero, their energies agreed within 0.13 meV per atom in nine of ten, but about one magnetic run in fifty ended in another state."}, "notes": ["A learned potential took the relaxation's first steps, and DFT finished it. No distortion of lower symmetry was looked for, except any that an order of spins or orbitals brings, so the crystal may be unstable against one.", "The values with spin–orbit coupling rest on a further run, with no atom moved. All the others leave it out. In our tests on six compounds, our DFT code and VASP differed by 0.01 eV per atom on average in the coupling's effect on the formation energy.", "The hull is built from a list of measured and predicted phases of these elements, in the same method. Most of those were relaxed by a learned potential and then loosely by DFT, which in a few left the potential's cell as it was.", "Without spin–orbit coupling, which lowers free atoms of Tl, Pb, Bi and Po, the cohesive energy is too high.", "The formation energy is relative to bcc Li, hcp Tl, diamond Si and F₂ molecules.", "Our list of phases has no other structure of this formula, so none was compared.", "Without spin–orbit coupling, the gap in r²SCAN of a halide of Tl or Pb is typically about 10% too narrow.", "With spin–orbit coupling a gap in r²SCAN is usually too narrow, so it needn't be nearer the real one than the gap without."], "values": {"formation_energy_eV_per_atom": -3.108, "energy_above_hull_meV_per_atom": 19, "cohesive_energy_eV_per_atom": 4.62, "band_gap_eV": 5.56, "gap_is_direct": false, "least_direct_gap_eV": 5.77, "density_g_per_cm3": 4.47, "volume_Å3_per_atom": 14.57, "magnetic_order": "none", "formation_energy_with_spin_orbit_eV_per_atom": -3.085, "band_gap_with_spin_orbit_eV": 5.29, "least_direct_gap_with_spin_orbit_eV": 5.5, "dimensions_of_bonding": 3, "is_polar": false, "nearest_neighbours_Å": {"Si–F": 1.7, "Li–F": 2.02, "Tl–F": 2.78}, "neighbours": {"Li": "6 F at 2.02 Å", "Tl": "6 F at 2.78 Å", "Si": "6 F at 1.70 Å [SiF₆ octahedron, angles 86 to 93°]", "F": "1 Si at 1.70 Å, 1 Li at 2.02 Å and 1 Tl at 2.78 Å"}, "shortest_distances_of_other_pairs_Å": {"Li–Si": 2.89}, "lowest_mixture_of_other_formulas": [{"formula": "Li2SiF6", "space_group": "P321", "share_of_atoms": 0.5, "formation_energy_eV_per_atom": -3.384, "structure_is_from": "the Materials Project"}, {"formula": "Tl2SiF6", "space_group": "Fm-3m", "share_of_atoms": 0.5, "formation_energy_eV_per_atom": -2.872, "structure_is_from": "the Materials Project"}], "energy_above_that_mixture_meV_per_atom": 19}, "structure": {"cell": {"a": 5.007, "c": 6.041}, "sites": [["Li", "1a", 0, 0, 0], ["Tl", "1d", "1/3", "2/3", 0.5], ["Si", "1e", "2/3", "1/3", 0], ["F", "6l", 0.3805, 0.0649, 0.8387]], "relaxed_in": "r²SCAN", "before_relaxation": {"source": "a calculated one from the Alexandria database", "space_group": "P312", "cell": {"a": 5.143, "c": 6.053}, "sites": [["Li", "1a", 0, 0, 0], ["Tl", "1d", "1/3", "2/3", 0.5], ["Si", "1e", "2/3", "1/3", 0], ["F", "6l", 0.3835, 0.0689, 0.8368]]}}, "notes_on_the_results": {"notes": ["Through its 6 F, Li shares edges with 3 Si, and corners with 6 Tl. Through its 6 F, Tl shares corners with 6 Li and 6 Si. Through its 6 F, Si shares edges with 3 Li, and corners with 6 Tl.", "No moments survive from a start with parallel spins.", "The band gap is indirect, from a point near k = (0.33, 0.33, 0.17) to M. The least direct gap lies at M. Here k is in the reciprocal axes of the conventional cell."]}, "run_times": {"relaxation_and_ground_state": ["The learned potential PET-MAD, first guess at the structure, which DFT may not use (9 atoms): 11 s on 4 vCPUs (AMD EPYC).", "Our DFT code, r²SCAN single point, 2 runs (9 atoms): 6 s (4×4×4 k-mesh) and 11 s (81 k-points, spin-polarised) on 4 vCPUs (Intel Xeon).", "Our DFT code, r²SCAN relaxation (9 atoms, 81 k-points, 6 steps): 13 s on 4 vCPUs (Intel Xeon).", "Our DFT code, r²SCAN relaxation (9 atoms, 294 k-points, 2 steps): 3 s on 16 vCPUs (AMD EPYC).", "Our DFT code, r²SCAN single point with band energies, 2 runs (9 atoms, 81 k-points): 11 s (bands at 29 k-points) and 15 s (bands at 68 k-points) on 4 vCPUs (Intel Xeon).", "Our DFT code, r²SCAN+SOC single point with band energies (9 atoms, 4×4×4 k-mesh, bands at 10 k-points): 18 s on 4 vCPUs (Intel Xeon).", "Our DFT code, r²SCAN+SOC single point with band energies (9 atoms, 4×4×4 k-mesh, with a search for the band edges over many further k-points): 11 s on 16 vCPUs (Intel Xeon).", "Together these used 9.4 vCPU-minutes."]}}